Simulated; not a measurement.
{"formula": "SrCu2", "space_group": "I4_1/amd", "property": "Bader charges", "method": {"name": "r²SCAN, with Bader's analysis of the density", "program": "our DFT code", "known_error": "In our tests on over 100 crystals, our DFT code's and VASP's mean charges of an element differed by 0.01 e in the median, and by about 0.3 e at most, in perchlorates, where our DFT code's match a calculation with all the electrons."}, "notes": ["A Bader charge is not an oxidation state: in a salt it's usually smaller, and in an alloy it also counts how the atoms share the space.", "Our own script averages the atoms' charges, and gives any maximum of the density on a bond between two like atoms of a non-metal or metalloid to those atoms.", "Electrons between the atoms, as in an electride, count as an atom's unless the density has a maximum there."], "structure": {"origin_choice": 2, "cell": {"a": 4.249, "c": 14.618}, "sites": [["Sr", "4a", 0, 0.75, 0.125], ["Cu", "8e", 0, 0.25, 0.2917]], "relaxed_in": "r²SCAN", "starting_structure": "a calculated one from the Alexandria database"}, "values": {"mean_charges_e": {"Sr": 1.34, "Cu": -0.67}, "mean_basin_volumes_Å3": {"Sr": 19.8, "Cu": 23.1}}, "ground_state": {"method": "r²SCAN", "program": "our DFT code", "energy_above_hull_meV_per_atom": 36, "magnetic_order": "none"}, "run_times": {"this_property": ["Our DFT code, r²SCAN single point with Bader charges (6 atoms, 800 k-points): 16 s on 4 vCPUs (AMD EPYC)."]}}